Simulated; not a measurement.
{"formula": "Ti4NbZn3", "space_group": "Pmmm", "property": "magnetic ground state among collinear orders", "method": {"name": "r²SCAN", "program": "dft", "known_error": "On metals with no moment on V to Ni or in an f shell in our tests, it told rightly whether a magnet has a net moment or is an antiferromagnet in 4 of 7, gave moments to 7 of 18 that have no magnetic order, and made weak magnets' moments several times too large. Its competing phases and elements may have used any of our builds. Put on one zero, their energies agreed within 0.13 meV per atom in nine of ten, but about one magnetic run in fifty ended in another state."}, "notes": ["The moments are spins alone, and a site's is that within a sphere whose radius is about 0.4 of its atom's shortest bond.", "A label such as Ti1 counts that element's sites, in the structure's order.", "r²SCAN can give a metal moments that are too large, or that the real one lacks, and can choose the wrong order."], "caution": "Some of these results are doubtful; see the notes after them.", "values": {"magnetic_order": "antiferromagnetic", "kind_of_order_is_decided_in_this_method": false, "net_moment_μB_per_formula_unit": 0.0, "site_moments_μB": {"Ti1": [0.05, -0.05], "Ti2": [0.75, -0.75]}, "list_of_orders": [{"order": "spins opposed in all of the Ti2–Ti2 pairs at 3.00 Å, all of the Ti1–Ti1 pairs at 3.20 Å and all of the Ti2–Ti2 pairs at 3.23 Å (0.4 to 0.8 μB on Ti)", "energy_meV_per_magnetic_atom": -44}, {"order": "the ground state's order (spins opposed in all of the Ti2–Ti2 pairs at 3.00 Å and half at 3.23 Å)", "energy_meV_per_magnetic_atom": -13.6}, {"order": "spins opposed in all of the Ti2–Ti2 pairs at 3.00 Å and all at 3.23 Å (0.3 μB on only half of the Ti)", "energy_meV_per_magnetic_atom": -8.0}, {"order": "parallel spins (0.5 μB on only half of the Ti)", "energy_meV_per_magnetic_atom": 0}]}, "structure": {"cell": {"a": 2.918, "b": 3.607, "c": 12.1}, "sites": [["Ti", "2q", 0, 0, 0.133], ["Ti", "2q", 0, 0, 0.3797], ["Nb", "1f", 0.5, 0.5, 0], ["Zn", "1h", 0.5, 0.5, 0.5], ["Zn", "2t", 0.5, 0.5, 0.2546]], "relaxed_in": "r²SCAN", "starting_structure": "a calculated one from the Alexandria database"}, "ground_state": {"method": "r²SCAN", "program": "dft", "energy_above_hull_meV_per_atom": 27}, "notes_on_the_results": {"notes": ["By their coarse meshes of k-points, the list's energies can be several meV off.", "The crystal's relaxation began in space group P4/mmm with 8 atoms in the primitive cell, and didn't keep that symmetry.", "The magnetic order is undecided, since a start with parallel spins from this structure ends lower. The values are for the lowest order that the search found. Spins are opposed in 1/3 of the Ti2–Ti2 pairs at 2.92 Å and in all at 3.61 Å. The spins form (012) layers 1.6 Å apart, two up and two down. In the usual tetragonal axes of the undistorted crystal, they are (102) layers.", "This is the lowest state, but for one that is told of below, found from 21 collinear starts. The list's distances and energies, per magnetic atom, are from rougher runs with fewer k-points, on one structure from earlier in the search, far from the final one. With the two compared states relaxed and with the full k-points, this state lies 84 meV per magnetic atom below the state without moments. The order that is lowest in the list ends 56 meV per magnetic atom above this one. The list leaves out further states, from −1.2 up. The atoms that count as magnetic here are half of the Ti.", "This order ends lower than in the list, after a relaxation that strains the crystal by up to 11.0%.", "A start with parallel spins that is relaxed from this order's structure ends 5.5 meV per magnetic atom below it, whether or not its spins stayed parallel, which leaves the order in doubt. So the larger difference holds a change of structure, and isn't only a coupling of the spins.", "Parallel spins lie much closer to this order in the list than the final runs imply. So the final difference may be too large for a coupling of the spins."]}}